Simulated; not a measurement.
{"formula": "ZnBeTe2", "space_group": "Pmn2_1", "property": "refractive index and optical absorption", "method": {"name": "r²SCAN+rVV10 by independent particles, moved to HSE06's gap, without excitons, local fields, phonons or spin–orbit coupling", "program": "dft", "known_error": "In our tests on 54 crystals with direct gaps over 1.2 eV, it missed the refractive index measured below the gap by 3% on average, while Abbe numbers were about a quarter too high, and absorption near the edge was often only half the measured."}, "notes": ["If p, d or f levels of Te form a band edge, spin–orbit coupling mixes them, which can brighten a weak or forbidden transition, though not one that parity forbids, and can shrink the spread between polarisations.", "The onsets share the error of HSE06's gap. In our tests on 150 semiconductors to which it gave 1 to 4 eV, HSE06 missed the measured gap by 0.3 eV on average, and was up to about 1 eV too narrow in ionic ones.", "The remaining notes are on the crystal's structure and ground state.", "The gap in r²SCAN+rVV10 is typically 20 to 30% too narrow, by our tests.", "With spin–orbit coupling a gap in r²SCAN+rVV10 is usually too narrow, so it needn't be nearer the real one than the gap without."], "caution": "Some of these results are doubtful; see the notes after them.", "values": {"refractive_index_at_long_wavelengths": 2.66, "electronic_permittivity": 7.09, "refractive_index_at_589_nm": 2.85, "refractive_index_at_589_nm_by_polarisation": {"along a": 2.83, "along b": 2.87, "along c": 2.85}, "birefringence_at_long_wavelengths": 0.036, "birefringence_at_589_nm": 0.042, "abbe_number": null, "onset_of_direct_absorption_at_1_per_μm_eV": 3.17, "onset_above_band_gap_eV": 0.6, "onset_of_direct_absorption_at_10_per_μm_eV": 3.79, "direct_absorption_at_589_nm_per_μm": 0, "efficiency_of_an_ideal_solar_cell_0.5_μm_thick_by_direct_absorption_percent": 2.6}, "structure": {"cell": {"a": 4.121, "b": 7.19, "c": 6.796}, "sites": [["Zn", "2a", 0, 0.0901, 0], ["Be", "2a", 0, 0.4222, 0.4972], ["Te", "2a", 0, 0.1013, 0.3837], ["Te", "2a", 0, 0.4316, 0.8623]], "relaxed_in": "r²SCAN+rVV10", "starting_structure": "a calculated one from the Alexandria database"}, "ground_state": {"method": "r²SCAN+rVV10", "program": "dft", "energy_above_hull_meV_per_atom": 24, "magnetic_order": "none"}, "notes_on_the_results": {"notes": ["Every transition is moved up by 0.46 eV, which makes the least direct gap 2.67 eV, as in HSE06. The band gap in HSE06 is 2.57 eV, and without phonons nothing is absorbed between the two.", "The transition across r²SCAN+rVV10's least direct gap, at Γ, is forbidden or nearly so: its Kane energy 2|p|²/m is under 0.01 eV. The first transition at that point whose mean Kane energy is 1 eV or more lies 0.57 eV higher.", "Direct absorption that is under 1 per μm, but can still matter in a thick piece, begins at the least direct gap of 2.67 eV.", "Some polarisation reaches 1 per μm at 3.10 eV, and at 3.54 eV all of them do, a spread of 0.44 eV. By axis, it is first reached at 3.10 eV along a, 3.32 eV along b and 3.54 eV along c.", "Up to 10 eV, the mean ε₂, smoothed, has peaks of 19 at 5.2 eV and 17 at 5.9 eV.", "The mean index rises by 0.1541 from 656 to 486 nm, for an Abbe number of 12.0, which doesn't count, since the crystal absorbs at or near those wavelengths.", "Sunlight (AM1.5G) offers 5.4 mA/cm² above the band gap of 2.57 eV, of which a film 500 nm thick on a mirror, with no reflection at its front, absorbs 1.3 by direct transitions. With only the radiative loss of a perfect absorber with that gap, a film's efficiency would be 2.6%.", "Spin–orbit coupling, which is left out, narrows the least direct gap by 0.25 eV, and may move the onsets by as much."]}, "run_times": {"this_property": ["HSE06 single point with band energies (8 atoms, 54 k-points, bands at 3 k-points): 20 s on 16 vCPUs (AMD EPYC).", "r²SCAN+rVV10 single point with independent-particle optics, 2 runs (8 atoms, 90 k-points): 18 s (1 k-point for the optics, 15 empty bands) and 2.3 min (38 empty bands) on 4 vCPUs (AMD EPYC).", "Together these used 16 vCPU-minutes."]}}